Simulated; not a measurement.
{"formula": "ZnTa2O6", "space_group": "P4_2/mnm", "property": "relaxed structure and ground state", "method": {"name": "B3LYP", "program": "dft", "in_general": "The crystal is relaxed with density functional theory in a plane-wave PAW code, using B3LYP, a hybrid functional that was fitted to molecules, with a fifth of exact exchange, with spin. DFT starts from a learned potential's guess (PET-MAD or PET-OMat) where that lies near the starting structure, and from the starting structure too where the guess goes far. A few collinear magnetic orders are tried wherever a moment survives, and the relaxation keeps the starting symmetry unless such an order lowers it. All this is at 0 K, for perfectly ordered crystals, without zero-point energy, spin–orbit coupling, a Hubbard U or long-range dispersion forces. Here r²SCAN relaxes each crystal first and searches its magnetic orders. B3LYP then relaxes it again on a coarser k-mesh, and its energy is corrected to the usual mesh by the change that r²SCAN shows between the two. In HSE06, where we tested it, that leaves an error of about 2 meV per atom in an insulator, and up to 20 in a metal. Where both functionals give a crystal no moments and a gap of over 0.15 eV, and r²SCAN shows that the coarser mesh displaces its structure, that is corrected in the same way.", "caveats": ["This is the trirutile form. The usual form is orthorhombic, so a measurement may be of that."]}, "structure": {"cell": {"a": 4.783, "c": 9.266}, "sites": [["Zn", "2a", 0, 0, 0], ["Ta", "4e", 0, 0, 0.3316], ["O", "4f", 0.3134, 0.3134, 0], ["O", "8j", 0.2951, 0.2951, 0.3213]], "relaxed_in": "B3LYP", "starting_structure": "a calculated one from the Materials Cloud three-dimensional crystals database, as copied in the data set Massive Atomic Diversity", "before_relaxation": {"space_group": "P4_2/mnm", "cell": {"a": 4.741, "c": 9.156}, "sites": [["Zn", "2a", 0, 0, 0], ["Ta", "4e", 0, 0, 0.332], ["O", "4f", 0.3104, 0.3104, 0], ["O", "8j", 0.2954, 0.2954, 0.3232]]}}, "values": {"volume_Å3_per_atom": 11.78, "density_g_per_cm3": 8.2, "formation_energy_eV_per_atom": -2.809, "band_gap_eV": 4.7, "least_direct_gap_eV": 4.7, "magnetic_order": "none"}, "notes_on_the_results": {"notes": ["Relaxed ZnTa₂O₆: space group P4_2/mnm, 18 atoms in the primitive cell, 11.78 Å³ per atom, 8.20 g/cm³", "Neighbours: Zn has 6 O (2 at 2.12 and 4 at 2.16 Å) [ZnO₆ octahedron, angles 80 to 100°]. Ta has 6 O (2 at 1.98, 2 at 2.00 and 2 at 2.01 Å) [TaO₆ octahedron, angles 78 to 97°]. O1 has 2 Ta at 2.01 Å and 1 Zn at 2.12 Å. O2 has 2 Ta at 1.98 and 2.00 Å and 1 Zn at 2.16 Å. The shortest Zn–Ta distance is 3.07 Å and Ta–Ta 3.12 Å.", "Formation energy: −2.809 eV per atom, from hcp Zn (space group P6_3/mmc), bcc Ta (space group Im-3m) and O₂ molecules.", "Magnetism: no moments.", "r²SCAN had relaxed the crystal to 11.47 Å³ per atom.", "Band gap (B3LYP): 4.70 eV, direct, at Γ. On this structure r²SCAN's gap is 3.36 eV, and direct."]}, "run_times": {"this_calculation": ["r²SCAN single point, 4 runs (18 atoms): from 7 s (18 k-points) to 17 s (192 k-points) on 4 vCPUs (Intel Xeon), summing to 53 s.", "r²SCAN relaxation (18 atoms, 75 k-points, 5 steps): 15 s on 4 vCPUs (Intel Xeon).", "B3LYP relaxation (18 atoms, 18 k-points, 6 steps): 29 s on 16 vCPUs (AMD EPYC).", "r²SCAN single point with band energies (18 atoms, 75 k-points, bands at 58 k-points): 9 s on 16 vCPUs (Intel Xeon).", "r²SCAN single point with band energies (18 atoms, 75 k-points, bands at 3 k-points): 10 s on 4 vCPUs (Intel Xeon).", "B3LYP single point with band energies (18 atoms, 32 k-points, bands at 1 k-point): 13 s on 16 vCPUs (AMD EPYC).", "Together these used 19 vCPU-minutes."]}}